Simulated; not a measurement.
{"formula": "TeS2", "space_group": "C2", "property": "band gap under pressure", "method": {"name": "r²SCAN+rVV10, from cells of slightly less and more volume with the shape and atoms relaxed, at 0 K", "program": "dft", "known_error": "In our tests of r²SCAN on nine mostly stiff crystals without moments, the gap's dE/d ln V was on average 1.0 eV from the measured one and its dE/dP 7 meV per GPa, though a soft crystal's error per GPa can be many times that."}, "notes": ["Its molecules, chains or layers are only weakly bound to one another, so the modulus, and any slope per GPa, is rough.", "The slopes leave out spin–orbit coupling, which can change them.", "The remaining notes are on the crystal's structure and ground state.", "The gap in r²SCAN+rVV10 is typically 20 to 30% too narrow, by our tests."], "structure": {"cell": {"a": 7.885, "b": 4.171, "c": 4.919, "beta": 89.94}, "sites": [["Te", "2a", 0, 0, 0], ["S", "4c", 0.097, 0.6262, 0.6438]], "relaxed_in": "r²SCAN+rVV10", "starting_structure": "a guess, made by putting other elements into another crystal's structure, and relaxing or resizing it with learned potentials"}, "values": {"gap_slope_with_pressure_meV_per_GPa": -166, "gap_slope_with_log_volume_eV": 2.31, "least_direct_gap_slope_with_log_volume_eV": 2.82, "hydrostatic_bulk_modulus_GPa": 13.9}, "ground_state": {"method": "r²SCAN+rVV10", "program": "dft", "energy_above_hull_meV_per_atom": 52, "band_gap_eV": 1.31, "band_gap_with_spin_orbit_eV": 1.22, "magnetic_order": "none"}, "notes_on_the_results": {"notes": ["With 2% less and more volume (steps of 0.02 in ln V), and the shape and atoms relaxed, the pressure changes by +0.30 and −0.26 GPa, which is a bulk modulus of 13.9 GPa. Each 1% of volume changes a by 0.63%, b by 0.42% and c by −0.05%, and the angles too.", "The r²SCAN+rVV10 gap changes by −45 meV when squeezed and by +47 meV when stretched, so dE/d ln V is 2.31 eV and dE/dP is −166.3 meV per GPa.", "The least direct gap changes by −57 meV when squeezed and by +56 meV when stretched, so its dE/d ln V is 2.82 eV and its dE/dP is −203.1 meV per GPa."]}, "run_times": {"this_property": ["r²SCAN+rVV10 relaxation in a fixed cell, 9 runs (3 atoms, 486 k-points): from 6 s (1 step) to 15 s (5 steps) on 16 vCPUs (AMD EPYC), summing to 95 s.", "r²SCAN+rVV10 single point with band energies, 3 runs (3 atoms, 120 k-points, bands at 94 k-points): 7 to 9 s each on 4 vCPUs (AMD EPYC), summing to 24 s.", "Together these used 27 vCPU-minutes."]}}